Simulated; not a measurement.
{"material": "monolayer SnS on NbSe₂", "family": "contacts to monolayer semiconductors", "design": {"channel": "SnS", "contact": "NbSe2", "face": null}, "system": "monolayer SnS on NbSe₂", "channel": "SnS", "contact": "NbSe₂", "contact_structure": "2H", "contact_face": "(0001)", "method": "One unstrained sheet on a slab of the contact, relaxed in r²SCAN+rVV10 by our DFT code, with 0.1 eV of Gaussian smearing, from a structure that the learned potential PET-MAD had chosen and relaxed. The free sheet's HSE06 band edges, with spin–orbit shifts from r²SCAN in VASP, are placed by the electrostatic potential at the sheet's innermost atoms. The values are the cells' weighted mean.", "check_against_measurements": {"summary": "Against published spectra of 18 monolayers on clean conductors (such as those of Bruix et al.), hole barriers were 0.20 eV off (root mean square, and 0.64 at worst), and the change from one channel to another 0.13 eV off, while three monolayer transistors' electron barriers (Xing et al. and Liu et al.) were 0.16 to 0.63 eV under the calculated ones. The change from one contact to another is much less sure: in those spectra it was 0.23 eV off, no better than predicting no change (0.20), and in devices, mostly of thicker flakes that were calculated as one sheet, it was 0.34 eV off against 0.42, a gain that rests on one laboratory's series, with only 5 of 14 large calculated changes measured at half their size or more. One more measured contact gave no result, as its relaxation didn't settle. A later comparison, with one spectrum each of MoSSe, WSSe, PtTe₂, phosphorene, arsenene and PbI₂ (such as that of Sakano et al.), was worse: their hole barriers were 0.38 eV off (0.73 for phosphorene), and a change of channel 0.41 eV, against 0.73 for predicting none. Beyond those, only the dichalcogenides of Mo and W, PtSe₂, InSe and GaSe were compared. The other properties, the metallic compounds and most of the other contacts weren't.", "properties": {"electron barrier": {"bar": "missed, with an error of 0.23 eV in a change of contact in spectra, against 0.20 for predicting no change, though it met the bar in devices and, over all the spectra, for a change of channel", "least_change_taken_as_resolved": "0.45 eV"}, "hole barrier": {"bar": "missed, with an error of 0.23 eV in a change of contact in spectra, against 0.20 for predicting no change, though it met the bar in devices and, over all the spectra, for a change of channel", "least_change_taken_as_resolved": "0.45 eV"}}, "failed": {"a barrier's change between two contacts, against spectra": "an error in a change of 0.23 eV, against a bar of 0.40 and 0.20 for predicting no change, though it beat that against devices"}}, "limits": "This is an ideal, clean and static contact to an undoped sheet, unlike a metal that is evaporated straight onto one. The free sheet's edges are moved rigidly, which leaves out the contact's screening of the gap and the mixing of their states. Barriers read from transistors can be far lower. Only pure Fe, Co and Ni have spin, and no charge density wave is looked for, though a contact's free top layer can relax into one. The sheet can shift one thin slab's work function by up to about 0.3 eV.", "definitions": "The electron barrier is the sheet's conduction edge less the Fermi level, and the hole barrier the Fermi level less its valence edge. The spacing is between the two facing planes of atoms. The work of separation parts the two without letting either relax.", "free_sheet": {"structure": "puckered", "lattice_A": [3.959, 4.351], "ionisation_energy_eV": 5.134, "electron_affinity_eV": 2.996}, "values": {"electron_barrier_eV": 1.87, "hole_barrier_eV": 0.268, "work_function_of_slab_underside_eV": 5.756, "vacuum_level_change_on_adding_sheet_eV": -0.815, "rigid_work_of_separation_J_per_m2": 0.418, "spacing_between_outer_planes_A": 3.021}, "cells": [{"contact_thickness": "2 layers", "contact_strains": [0.0259, -0.0317], "area_A2": 155.03, "weight": 1, "values": {"electron_barrier_eV": 1.87, "hole_barrier_eV": 0.268, "work_function_of_slab_underside_eV": 5.756, "vacuum_level_change_on_adding_sheet_eV": -0.815, "rigid_work_of_separation_J_per_m2": 0.418, "spacing_between_outer_planes_A": 3.021}, "largest_force_eV_per_A": 0.029, "structure_from_learned_potential": {"cell_A": [[-7.919, 4.351, 0.0], [-11.878, -13.052, 0.0], [0.0, 0.0, 29.77]], "symbols": ["Sn", "Sn", "S", "S", "Sn", "Sn", "S", "S", "Sn", "Sn", "S", "S", "Sn", "Sn", "S", "S", "Sn", "Sn", "S", "S", "Sn", "Sn", "S", "S", "Sn", "Sn", "S", "S", "Sn", "Sn", "S", "S", "Sn", "Sn", "S", "S", "Se", "Se", "Se", "Se", "Se", "Se", "Se", "Se", "Se", "Se", "Se", "Se", "Se", "Se", "Se", "Nb", "Nb", "Nb", "Nb", "Nb", "Nb", "Nb", "Nb", "Nb", "Nb", "Nb", "Nb", "Nb", "Nb", "Nb", "Se", "Se", "Se", "Se", "Se", "Se", "Se", "Se", "Se", "Se", "Se", "Se", "Se", "Se", "Se", "Se", "Se", "Se", "Se", "Se", "Se", "Se", "Se", "Se", "Se", "Se", "Se", "Se", "Se", "Se", "Nb", "Nb", "Nb", "Nb", "Nb", "Nb", "Nb", "Nb", "Nb", "Nb", "Nb", "Nb", "Nb", "Nb", "Nb", "Se", "Se", "Se", "Se", "Se", "Se", "Se", "Se", "Se", "Se", "Se", "Se", "Se", "Se", "Se"], "positions_A": [[-23.062, -10.438, 19.839], [-21.075, -8.268, 22.77], [-23.054, -10.012, 22.421], [-21.069, -7.883, 20.232], [-19.09, -10.461, 19.812], [-17.116, -8.271, 22.749], [-19.095, -10.017, 22.397], [-17.122, -7.862, 20.215], [-19.094, -6.109, 19.827], [-17.114, -3.898, 22.75], [-19.09, -5.653, 22.394], [-17.121, -3.51, 20.209], [-15.121, -10.5, 19.798], [-13.16, -8.263, 22.739], [-15.135, -10.014, 22.365], [-13.162, -7.844, 20.204], [-15.146, -6.092, 19.842], [-13.156, -3.912, 22.766], [-15.135, -5.657, 22.419], [-13.154, -3.536, 20.224], [-15.123, -1.787, 19.802], [-13.158, 0.436, 22.739], [-15.134, -1.314, 22.378], [-13.162, 0.853, 20.205], [-11.179, -6.093, 19.827], [-9.197, -3.921, 22.761], [-11.176, -5.666, 22.414], [-9.198, -3.526, 20.226], [-11.168, -1.784, 19.81], [-9.198, 0.446, 22.744], [-11.174, -1.306, 22.374], [-9.202, 0.856, 20.208], [-7.226, -1.747, 19.832], [-5.238, 0.448, 22.754], [-7.215, -1.303, 22.404], [-5.242, 0.824, 20.211], [-6.912, 1.133, 16.787], [-3.473, 0.56, 16.8], [-0.045, -0.024, 16.79], [-9.286, -1.486, 16.795], [-5.849, -2.064, 16.779], [-2.424, -2.648, 16.774], [-11.655, -4.081, 16.795], [-8.233, -4.665, 16.786], [-4.812, -5.255, 16.79], [-14.034, -6.706, 16.775], [-10.608, -7.283, 16.781], [-7.172, -7.852, 16.795], [-16.424, -9.31, 16.788], [-12.99, -9.896, 16.796], [-9.546, -10.475, 16.79], [-7.376, -0.811, 15.124], [-3.934, -1.371, 15.123], [-8.423, 2.401, 15.12], [-9.758, -3.412, 15.117], [-6.333, -4.005, 15.116], [-10.817, -0.248, 15.124], [-12.116, -6.009, 15.122], [-8.688, -6.593, 15.123], [-13.178, -2.829, 15.12], [-14.514, -8.655, 15.121], [-11.076, -9.234, 15.127], [-15.554, -5.439, 15.125], [-4.992, 1.816, 15.124], [-13.447, -11.821, 15.12], [-17.946, -8.057, 15.118], [-6.911, 1.13, 13.465], [-3.481, 0.555, 13.456], [-0.056, -0.026, 13.448], [-9.289, -1.482, 13.454], [-5.855, -2.062, 13.461], [-2.428, -2.648, 13.468], [-11.665, -4.087, 13.449], [-8.241, -4.669, 13.447], [-4.808, -5.253, 13.45], [-14.04, -6.705, 13.466], [-10.609, -7.287, 13.468], [-7.176, -7.859, 13.46], [-16.424, -9.311, 13.45], [-12.987, -9.894, 13.454], [-9.551, -10.472, 13.459], [-5.367, -0.097, 10.334], [-1.936, -0.677, 10.334], [-6.423, 3.094, 10.334], [-7.743, -2.707, 10.334], [-4.311, -3.287, 10.334], [-8.798, 0.483, 10.334], [-10.118, -5.317, 10.334], [-6.687, -5.898, 10.334], [-11.174, -2.127, 10.334], [-12.494, -7.928, 10.334], [-9.062, -8.508, 10.334], [-13.55, -4.737, 10.334], [-14.87, -10.538, 10.334], [-11.438, -11.118, 10.334], [-15.925, -7.348, 10.334], [-7.303, -0.773, 8.674], [-3.871, -1.354, 8.674], [-8.359, 2.417, 8.674], [-9.678, -3.384, 8.674], [-6.247, -3.964, 8.674], [-10.734, -0.193, 8.674], [-12.054, -5.994, 8.674], [-8.622, -6.574, 8.674], [-13.11, -2.804, 8.674], [-14.43, -8.605, 8.674], [-10.998, -9.185, 8.674], [-15.485, -5.414, 8.674], [-4.927, 1.837, 8.674], [-13.374, -11.795, 8.674], [-17.861, -8.024, 8.674], [-5.367, -0.097, 7.0], [-1.936, -0.677, 7.0], [-6.423, 3.094, 7.0], [-7.743, -2.707, 7.0], [-4.311, -3.287, 7.0], [-8.798, 0.483, 7.0], [-10.118, -5.317, 7.0], [-6.687, -5.898, 7.0], [-11.174, -2.127, 7.0], [-12.494, -7.928, 7.0], [-9.062, -8.508, 7.0], [-13.55, -4.737, 7.0], [-14.87, -10.538, 7.0], [-11.438, -11.118, 7.0], [-15.925, -7.348, 7.0]]}, "structure_after_dft": {"cell_A": [[-7.919, 4.351, 0.0], [-11.878, -13.052, 0.0], [0.0, 0.0, 29.77]], "symbols": ["Sn", "Sn", "S", "S", "Sn", "Sn", "S", "S", "Sn", "Sn", "S", "S", "Sn", "Sn", "S", "S", "Sn", "Sn", "S", "S", "Sn", "Sn", "S", "S", "Sn", "Sn", "S", "S", "Sn", "Sn", "S", "S", "Sn", "Sn", "S", "S", "Se", "Se", "Se", "Se", "Se", "Se", "Se", "Se", "Se", "Se", "Se", "Se", "Se", "Se", "Se", "Nb", "Nb", "Nb", "Nb", "Nb", "Nb", "Nb", "Nb", "Nb", "Nb", "Nb", "Nb", "Nb", "Nb", "Nb", "Se", "Se", "Se", "Se", "Se", "Se", "Se", "Se", "Se", "Se", "Se", "Se", "Se", "Se", "Se", "Se", "Se", "Se", "Se", "Se", "Se", "Se", "Se", "Se", "Se", "Se", "Se", "Se", "Se", "Se", "Nb", "Nb", "Nb", "Nb", "Nb", "Nb", "Nb", "Nb", "Nb", "Nb", "Nb", "Nb", "Nb", "Nb", "Nb", "Se", "Se", "Se", "Se", "Se", "Se", "Se", "Se", "Se", "Se", "Se", "Se", "Se", "Se", "Se"], "positions_A": [[-23.088, -10.408, 19.813], [-21.083, -8.266, 22.737], [-23.072, -10.002, 22.392], [-21.085, -7.862, 20.188], [-19.092, -10.447, 19.746], [-17.136, -8.265, 22.714], [-19.113, -10.014, 22.332], [-17.142, -7.838, 20.175], [-19.113, -6.089, 19.792], [-17.13, -3.889, 22.726], [-19.113, -5.631, 22.35], [-17.129, -3.48, 20.178], [-15.128, -10.468, 19.756], [-13.18, -8.236, 22.697], [-15.152, -9.996, 22.313], [-13.18, -7.816, 20.154], [-15.17, -6.051, 19.793], [-13.172, -3.908, 22.75], [-15.153, -5.647, 22.377], [-13.162, -3.521, 20.197], [-15.12, -1.761, 19.78], [-13.168, 0.443, 22.719], [-15.15, -1.308, 22.348], [-13.184, 0.866, 20.178], [-11.186, -6.055, 19.803], [-9.209, -3.916, 22.747], [-11.193, -5.662, 22.386], [-9.212, -3.513, 20.202], [-11.179, -1.771, 19.766], [-9.212, 0.468, 22.698], [-11.187, -1.292, 22.322], [-9.216, 0.872, 20.149], [-7.247, -1.724, 19.806], [-5.253, 0.466, 22.726], [-7.23, -1.286, 22.37], [-5.246, 0.847, 20.17], [-6.98, 1.154, 16.72], [-3.521, 0.572, 16.822], [-0.111, 0.01, 16.753], [-9.345, -1.451, 16.75], [-5.876, -2.027, 16.765], [-2.497, -2.617, 16.759], [-11.722, -4.05, 16.736], [-8.286, -4.656, 16.807], [-4.872, -5.211, 16.76], [-14.097, -6.672, 16.704], [-10.658, -7.269, 16.797], [-7.245, -7.84, 16.773], [-16.49, -9.28, 16.743], [-13.029, -9.877, 16.786], [-9.609, -10.43, 16.768], [-7.412, -0.842, 15.085], [-3.984, -1.304, 15.083], [-8.539, 2.449, 15.092], [-9.747, -3.432, 15.093], [-6.445, -3.95, 15.099], [-10.868, -0.186, 15.094], [-12.106, -6.037, 15.087], [-8.785, -6.547, 15.106], [-13.275, -2.781, 15.097], [-14.539, -8.683, 15.094], [-11.147, -9.169, 15.092], [-15.651, -5.39, 15.078], [-4.973, 1.79, 15.099], [-13.571, -11.783, 15.09], [-18.005, -7.992, 15.09], [-6.972, 1.162, 13.483], [-3.526, 0.577, 13.38], [-0.113, 0.007, 13.44], [-9.354, -1.458, 13.445], [-5.882, -2.042, 13.422], [-2.493, -2.621, 13.424], [-11.726, -4.045, 13.466], [-8.281, -4.663, 13.4], [-4.87, -5.21, 13.444], [-14.096, -6.678, 13.472], [-10.645, -7.264, 13.404], [-7.244, -7.824, 13.436], [-16.488, -9.281, 13.452], [-13.024, -9.877, 13.411], [-9.619, -10.44, 13.418], [-5.367, -0.097, 10.393], [-1.936, -0.677, 10.393], [-6.423, 3.094, 10.393], [-7.743, -2.707, 10.393], [-4.311, -3.287, 10.393], [-8.798, 0.483, 10.393], [-10.118, -5.317, 10.393], [-6.687, -5.898, 10.393], [-11.174, -2.127, 10.393], [-12.494, -7.928, 10.393], [-9.062, -8.508, 10.393], [-13.55, -4.737, 10.393], [-14.87, -10.538, 10.393], [-11.438, -11.118, 10.393], [-15.925, -7.348, 10.393], [-7.303, -0.773, 8.734], [-3.871, -1.354, 8.734], [-8.359, 2.417, 8.734], [-9.678, -3.384, 8.734], [-6.247, -3.964, 8.734], [-10.734, -0.193, 8.734], [-12.054, -5.994, 8.734], [-8.622, -6.574, 8.734], [-13.11, -2.804, 8.734], [-14.43, -8.605, 8.734], [-10.998, -9.185, 8.734], [-15.485, -5.414, 8.734], [-4.927, 1.837, 8.734], [-13.374, -11.795, 8.734], [-17.861, -8.024, 8.734], [-5.367, -0.097, 7.059], [-1.936, -0.677, 7.059], [-6.423, 3.094, 7.059], [-7.743, -2.707, 7.059], [-4.311, -3.287, 7.059], [-8.798, 0.483, 7.059], [-10.118, -5.317, 7.059], [-6.687, -5.898, 7.059], [-11.174, -2.127, 7.059], [-12.494, -7.928, 7.059], [-9.062, -8.508, 7.059], [-13.55, -4.737, 7.059], [-14.87, -10.538, 7.059], [-11.438, -11.118, 7.059], [-15.925, -7.348, 7.059]]}}], "notes_on_the_results": {"notes": ["the contact's top layer has distorted, by up to 0.10 Å, as in a charge density wave that fits this cell or by the sheet's pull, while the slab's bottom was held flat, so the barriers and the step in the vacuum level include any change that this makes in the contact", "in the slab's own method the sheet's valence edge lies at −0.08 eV from the Fermi level, so with 0.1 eV of smearing holes enter that band and hold the Fermi level there; the hole barrier uses HSE06's edge with its spin–orbit shift, which lies at −0.19 eV from that one"]}, "run_times": ["starting structure from the learned potential PET-MAD (126 atoms): 70 s on 16 vCPUs (AMD EPYC).", "r²SCAN+rVV10 relaxation in our DFT code (126 atoms): 1,942 s on 60 vCPUs (AMD EPYC).", "r²SCAN+rVV10 single point in our DFT code (126 atoms): 147 s on 60 vCPUs (AMD EPYC).", "r²SCAN+rVV10 single points on the whole and its two parts in our DFT code (126 atoms): 418 s on 60 vCPUs (AMD EPYC)."]}